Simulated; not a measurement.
{"material": "amorphous MgO on GaAs", "family": "amorphous insulators on silicon, germanium and other cubic channels", "design": {"channel": "GaAs", "host": "Mg", "guest": null, "share": 0.4, "nitrogen": 0}, "what": "one periodic stack of amorphous MgO and GaAs(001), with two interfaces", "formula": "Ga48Mg83As40O95", "method": "A stack is periodic, with two abrupt interfaces on GaAs(001), and has no native oxide, interlayer, hydrogen or fixed charge. Both of the channel's faces end in Ga. The insulator has just enough extra anions to take the electrons of the faces' cut bonds. The insulator was melted and quenched between the faces by the learned potential PET-MAD, with every mass set to 25 u, under restraints that keep the channel whole, its back bonds free of anions, the anions apart and the film unpolarised. Then r²SCAN relaxed it for up to about eight steps at one k-point, with the channel's inner planes held, and lined up the two sides by the potentials at their atoms. The insulator's edges are medians over 6 cells of the glass alone, which PET-MAD quenched and r²SCAN relaxed. They are from PBE0 with 1/ε∞ of exact exchange, in one snapshot of PET-MAD's zero-point and 300 K vibrations. The channel's edges are HSE06's at r²SCAN's lattice, with the valence edge raised as spin–orbit coupling raises r²SCAN's. The code is our DFT code, but for the channel's lattice and spin–orbit shift and the glass's ε∞, which are VASP's.", "check_against_measurements": {"summary": "This method failed its check, against internal photoemission from one group on 12 channels and photoemission from seven groups on silicon. Between channels, a change in the insulator's conduction edge over the channel's valence edge was 0.68 eV off (root mean square), where 0.5 was allowed and predicting no change gives 0.70. A change of insulator was 0.69 eV off for electrons, against 0.64, and 0.87 for holes, against 0.92. Without silica, both were about twice as far off as predicting no change. Against internal photoemission, the conduction edges of insulators other than silica lay 0.5 eV too low on silicon, on average, and 0.5 eV too high on germanium. Barriers for holes were 0.7 eV too high on average, and Al₂O₃'s and HfO₂'s on silicon 0.9 to 2.3 eV too high. Nine of the alloy channels weren't compared, SiGe among them. The channel's gap, which the barrier for electrons subtracts, is unchecked, as are the density, the permittivity and the bonds.", "properties": {}}, "caveats": ["The potential feels no long-range field, and it sets where the ions near the interface end up, and so the interface's dipole. Melting eight pairs again in r²SCAN moved their mean barriers by up to 0.7 eV, and the standard errors leave that out.", "A stack has a gap if r²SCAN gives it over 0.3 eV at its one k-point. The others are averaged in, and the mean is unsound if they are the majority.", "By our own rule, a cell is partly crystallised if its cations' strongest Bragg peak is over half a perfect crystal's. Glassy ones have 0.15 to 0.4 of it, and some lie between.", "The hybrid's gaps of these glasses can miss those of real films by about 2 eV either way. Silica's is 9.9 eV against a measured 8.9 (Afanas'ev and Stesmans, 2000)."], "this_stack": {"electron_barrier_ev": 1.519, "hole_barrier_ev": 2.91, "r2scan_gap_at_one_k_point_ev": 1.789}, "mean_of_all_stacks": {"electron_barrier_ev": 1.651, "hole_barrier_ev": 2.778, "percent_with_a_gap": 100.0}, "partly_crystallised": false, "strongest_bragg_peak_of_the_cations": 0.197, "mean_atom_of_the_channel_faces": {"bonds_to_insulator_anions": 2.0, "bonds_to_insulator_cations": 0.312, "bonds_along_the_face": 0.0, "share_with_under_four_bonds": 0.0}, "largest_force_left_ev_angstrom": 0.452, "quench_ps": 13.8, "structure_from_learned_potential": {"lattice_angstrom": [[11.336, 0.0, 0.0], [0.0, 11.336, 0.0], [0.0, 0.0, 32.963]], "sites_fractional": [["Ga", 0.0185, 0.0245, 0.4373], ["Ga", 0.2246, 0.2289, 0.4247], ["Ga", 0.0095, 0.5458, 0.4336], ["Ga", 0.251, 0.7292, 0.4334], ["Ga", 0.5212, 0.0145, 0.433], ["Ga", 0.7516, 0.2281, 0.4349], ["Ga", 0.5238, 0.5247, 0.4277], ["Ga", 0.7349, 0.7438, 0.4233], ["As", 0.1121, 0.3815, 0.3896], ["As", 0.3806, 0.1234, 0.3889], ["As", 0.1265, 0.8734, 0.3948], ["As", 0.3784, 0.624, 0.385], ["As", 0.6328, 0.3698, 0.3918], ["As", 0.8825, 0.1236, 0.388], ["As", 0.6185, 0.8808, 0.3841], ["As", 0.8774, 0.633, 0.3843], ["Ga", 0.9995, 0.2524, 0.3441], ["Ga", 0.2498, 0.995, 0.3466], ["Ga", 0.0066, 0.7584, 0.3443], ["Ga", 0.2464, 0.4962, 0.3447], ["Ga", 0.5029, 0.2523, 0.345], ["Ga", 0.7538, 0.0036, 0.3438], ["Ga", 0.4983, 0.7507, 0.3421], ["Ga", 0.7522, 0.4975, 0.3446], ["As", 0.125, 0.125, 0.3009], ["As", 0.375, 0.375, 0.3009], ["As", 0.125, 0.625, 0.3009], ["As", 0.375, 0.875, 0.3009], ["As", 0.625, 0.125, 0.3009], ["As", 0.875, 0.375, 0.3009], ["As", 0.625, 0.625, 0.3009], ["As", 0.875, 0.875, 0.3009], ["Ga", 0.0, 0.0, 0.2579], ["Ga", 0.25, 0.25, 0.2579], ["Ga", 0.0, 0.5, 0.2579], ["Ga", 0.25, 0.75, 0.2579], ["Ga", 0.5, 0.0, 0.2579], ["Ga", 0.75, 0.25, 0.2579], ["Ga", 0.5, 0.5, 0.2579], ["Ga", 0.75, 0.75, 0.2579], ["As", 0.125, 0.375, 0.2149], ["As", 0.375, 0.125, 0.2149], ["As", 0.125, 0.875, 0.2149], ["As", 0.375, 0.625, 0.2149], ["As", 0.625, 0.375, 0.2149], ["As", 0.875, 0.125, 0.2149], ["As", 0.625, 0.875, 0.2149], ["As", 0.875, 0.625, 0.2149], ["Ga", 0.0, 0.25, 0.172], ["Ga", 0.25, 0.0, 0.172], ["Ga", 0.0, 0.75, 0.172], ["Ga", 0.25, 0.5, 0.172], ["Ga", 0.5, 0.25, 0.172], ["Ga", 0.75, 0.0, 0.172], ["Ga", 0.5, 0.75, 0.172], ["Ga", 0.75, 0.5, 0.172], ["As", 0.125, 0.125, 0.129], ["As", 0.375, 0.375, 0.129], ["As", 0.125, 0.625, 0.129], ["As", 0.375, 0.875, 0.129], ["As", 0.625, 0.125, 0.129], ["As", 0.875, 0.375, 0.129], ["As", 0.625, 0.625, 0.129], ["As", 0.875, 0.875, 0.129], ["Ga", 0.9933, 0.0135, 0.0864], ["Ga", 0.2475, 0.2526, 0.0846], ["Ga", 0.9972, 0.5053, 0.0864], ["Ga", 0.2474, 0.7552, 0.0869], ["Ga", 0.5006, 0.0041, 0.086], ["Ga", 0.7503, 0.2525, 0.0837], ["Ga", 0.4985, 0.5068, 0.0849], ["Ga", 0.7532, 0.7479, 0.0852], ["As", 0.1116, 0.378, 0.0422], ["As", 0.39, 0.1405, 0.0425], ["As", 0.1307, 0.8973, 0.0475], ["As", 0.3801, 0.6475, 0.042], ["As", 0.638, 0.3948, 0.0417], ["As", 0.8835, 0.14, 0.0367], ["As", 0.6313, 0.8812, 0.0425], ["As", 0.8968, 0.6461, 0.0412], ["Ga", 0.984, 0.291, 0.9872], ["Ga", 0.273, 0.0018, 0.0049], ["Ga", 0.0031, 0.8095, 0.9982], ["Ga", 0.245, 0.5106, 0.009], ["Ga", 0.4867, 0.3007, 0.0013], ["Ga", 0.7681, 0.9929, 0.0003], ["Ga", 0.4982, 0.7899, 0.9948], ["Ga", 0.7853, 0.5091, 0.0006], ["O", 0.71, 0.8189, 0.694], ["O", 0.5062, 0.218, 0.7089], ["Mg", 0.0003, 0.2144, 0.8809], ["O", 0.2375, 0.9683, 0.7181], ["Mg", 0.8352, 0.3454, 0.771], ["O", 0.0524, 0.6576, 0.7917], ["O", 0.4329, 0.3355, 0.8403], ["O", 0.9214, 0.3739, 0.8732], ["O", 0.3361, 0.7602, 0.481], ["O", 0.9645, 0.7328, 0.6416], ["O", 0.4427, 0.6575, 0.6403], ["O", 0.0479, 0.2876, 0.5174], ["Mg", 0.9568, 0.954, 0.8353], ["Mg", 0.974, 0.3234, 0.7009], ["Mg", 0.0261, 0.2002, 0.7886], ["O", 0.0182, 0.2889, 0.6424], ["O", 0.7485, 0.8464, 0.8963], ["O", 0.4962, 0.9465, 0.4843], ["Mg", 0.1933, 0.1981, 0.5108], ["O", 0.1365, 0.1229, 0.4537], ["Mg", 0.3215, 0.4725, 0.8598], ["Mg", 0.3575, 0.5186, 0.6205], ["O", 0.0706, 0.4727, 0.6953], ["Mg", 0.9748, 0.6638, 0.8504], ["Mg", 0.8452, 0.6589, 0.6031], ["O", 0.7263, 0.9755, 0.5371], ["O", 0.8694, 0.5064, 0.6325], ["O", 0.7078, 0.4268, 0.7983], ["Mg", 0.2199, 0.7063, 0.525], ["O", 0.4483, 0.7132, 0.7274], ["O", 0.9552, 0.9632, 0.5739], ["Mg", 0.3954, 0.3483, 0.7292], ["Mg", 0.752, 0.9822, 0.6767], ["O", 0.8087, 0.2732, 0.4844], ["O", 0.2929, 0.2953, 0.471], ["Mg", 0.3381, 0.967, 0.9165], ["Mg", 0.7037, 0.3017, 0.5336], ["O", 0.8754, 0.403, 0.9698], ["Mg", 0.1174, 0.441, 0.9167], ["O", 0.2639, 0.3537, 0.9033], ["Mg", 0.7049, 0.5714, 0.8302], ["O", 0.2144, 0.565, 0.9548], ["Mg", 0.4622, 0.1128, 0.7603], ["O", 0.9976, 0.3906, 0.7752], ["Mg", 0.259, 0.1296, 0.5886], ["Mg", 0.0402, 0.5635, 0.6432], ["Mg", 0.5962, 0.1568, 0.928], ["O", 0.5643, 0.678, 0.5304], ["O", 0.7409, 0.5974, 0.9562], ["Mg", 0.9173, 0.3646, 0.6], ["Mg", 0.1793, 0.3708, 0.6597], ["O", 0.9705, 0.8521, 0.7365], ["O", 0.4483, 0.4719, 0.4748], ["O", 0.928, 0.0056, 0.666], ["O", 0.2599, 0.5392, 0.5285], ["O", 0.1004, 0.804, 0.9535], ["O", 0.8333, 0.2286, 0.5667], ["Mg", 0.4511, 0.6273, 0.7801], ["O", 0.6851, 0.0431, 0.6282], ["Mg", 0.132, 0.8884, 0.7584], ["O", 0.1514, 0.0085, 0.6195], ["O", 0.3506, 0.6183, 0.8272], ["Mg", 0.999, 0.8999, 0.6275], ["O", 0.3797, 0.0722, 0.8179], ["Mg", 0.0194, 0.5414, 0.7471], ["O", 0.7108, 0.0549, 0.953], ["Mg", 0.8973, 0.7402, 0.7762], ["Mg", 0.6112, 0.7081, 0.6595], ["O", 0.2859, 0.7876, 0.9029], ["Mg", 0.2174, 0.9962, 0.8279], ["O", 0.7982, 0.3468, 0.7129], ["O", 0.5952, 0.1804, 0.7919], ["O", 0.4256, 0.1611, 0.6104], ["O", 0.1353, 0.5457, 0.8651], ["Mg", 0.1334, 0.9222, 0.5602], ["Mg", 0.7547, 0.9777, 0.478], ["O", 0.635, 0.5607, 0.6909], ["O", 0.1871, 0.495, 0.6176], ["Mg", 0.5691, 0.0477, 0.5304], ["O", 0.8024, 0.9317, 0.8074], ["Mg", 0.1144, 0.6925, 0.9074], ["O", 0.4744, 0.4615, 0.5781], ["O", 0.0725, 0.0238, 0.7947], ["O", 0.066, 0.7818, 0.525], ["Mg", 0.6556, 0.8147, 0.5614], ["O", 0.5426, 0.2272, 0.5274], ["Mg", 0.0529, 0.1272, 0.6539], ["Mg", 0.5171, 0.142, 0.8482], ["O", 0.5016, 0.9228, 0.5697], ["Mg", 0.5989, 0.5957, 0.9248], ["Mg", 0.7941, 0.5013, 0.684], ["Mg", 0.3664, 0.433, 0.9401], ["O", 0.6192, 0.6438, 0.4486], ["O", 0.2631, 0.8503, 0.7984], ["O", 0.0605, 0.8165, 0.8625], ["Mg", 0.6674, 0.5438, 0.7491], ["Mg", 0.743, 0.0838, 0.787], ["Mg", 0.2622, 0.4694, 0.4748], ["Mg", 0.6051, 0.8028, 0.743], ["O", 0.3607, 0.4017, 0.9965], ["O", 0.4503, 0.5334, 0.9017], ["O", 0.8716, 0.8792, 0.9717], ["Mg", 0.935, 0.0238, 0.7266], ["O", 0.2428, 0.0428, 0.5363], ["O", 0.6223, 0.6748, 0.7862], ["Mg", 0.4598, 0.3002, 0.4821], ["O", 0.8556, 0.2071, 0.8072], ["Mg", 0.6217, 0.5586, 0.5767], ["Mg", 0.55, 0.3495, 0.7958], ["O", 0.3109, 0.2333, 0.7611], ["O", 0.2385, 0.1868, 0.67], ["Mg", 0.8291, 0.7344, 0.9329], ["O", 0.5342, 0.7511, 0.9418], ["Mg", 0.978, 0.6337, 0.5285], ["O", 0.2786, 0.8097, 0.5673], ["Mg", 0.7727, 0.3109, 0.8484], ["Mg", 0.158, 0.4252, 0.5619], ["Mg", 0.0484, 0.4176, 0.8316], ["O", 0.0339, 0.1722, 0.7257], ["Mg", 0.806, 0.0599, 0.5862], ["O", 0.6443, 0.2331, 0.877], ["O", 0.6783, 0.6996, 0.6068], ["Mg", 0.5823, 0.887, 0.9057], ["O", 0.4942, 0.0371, 0.9023], ["Mg", 0.435, 0.2923, 0.5708], ["Mg", 0.6783, 0.218, 0.7112], ["O", 0.123, 0.2588, 0.8358], ["O", 0.3646, 0.8788, 0.9806], ["O", 0.8247, 0.6873, 0.8277], ["Mg", 0.881, 0.76, 0.6949], ["O", 0.7242, 0.472, 0.5367], ["Mg", 0.1971, 0.7059, 0.8229], ["Mg", 0.9076, 0.8672, 0.5266], ["Mg", 0.4607, 0.565, 0.6945], ["O", 0.4892, 0.4691, 0.7553], ["O", 0.0618, 0.2715, 0.9378], ["Mg", 0.0994, 0.9436, 0.9086], ["Mg", 0.2043, 0.1408, 0.728], ["Mg", 0.5164, 0.7654, 0.4811], ["O", 0.9255, 0.0123, 0.4837], ["Mg", 0.7354, 0.6241, 0.5038], ["O", 0.3657, 0.4137, 0.6737], ["Mg", 0.9268, 0.167, 0.517], ["Mg", 0.434, 0.5534, 0.5286], ["O", 0.5117, 0.3021, 0.9453], ["Mg", 0.8429, 0.4839, 0.9143], ["Mg", 0.2686, 0.7441, 0.9602], ["O", 0.7654, 0.0781, 0.7271], ["O", 0.9483, 0.6255, 0.9096], ["Mg", 0.4151, 0.7029, 0.8762], ["O", 0.8576, 0.6129, 0.7307], ["O", 0.4136, 0.9198, 0.6555], ["O", 0.2159, 0.0515, 0.8824], ["O", 0.9183, 0.5472, 0.4793], ["Mg", 0.8286, 0.9832, 0.9184], ["Mg", 0.3963, 0.8025, 0.6101], ["O", 0.53, 0.8205, 0.8518], ["O", 0.9912, 0.4881, 0.5604], ["Mg", 0.7095, 0.8162, 0.8371], ["O", 0.5019, 0.9395, 0.7555], ["O", 0.685, 0.4932, 0.8829], ["Mg", 0.4059, 0.2401, 0.6613], ["Mg", 0.5204, 0.0186, 0.6207], ["Mg", 0.4303, 0.9016, 0.8089], ["Mg", 0.9161, 0.4036, 0.5128], ["Mg", 0.5489, 0.3772, 0.8879], ["Mg", 0.2162, 0.1923, 0.921], ["O", 0.8319, 0.7159, 0.5459], ["O", 0.7653, 0.8074, 0.4728], ["O", 0.6512, 0.1023, 0.4525], ["O", 0.2647, 0.2831, 0.5615], ["Mg", 0.3876, 0.8716, 0.7155], ["O", 0.1588, 0.598, 0.4507], ["Mg", 0.2687, 0.0074, 0.6618], ["O", 0.2242, 0.0539, 0.9565], ["Mg", 0.3613, 0.9156, 0.5283], ["Mg", 0.2939, 0.2331, 0.8213], ["O", 0.9593, 0.0442, 0.8887]]}, "structure_after_r2scan": {"lattice_angstrom": [[11.336, 0.0, 0.0], [0.0, 11.336, 0.0], [0.0, 0.0, 32.963]], "sites_fractional": [["Ga", 0.0077, 0.0169, 0.438], ["Ga", 0.2153, 0.2201, 0.4257], ["Ga", 0.0025, 0.5358, 0.4327], ["Ga", 0.2425, 0.7222, 0.4335], ["Ga", 0.5143, 0.0054, 0.4333], ["Ga", 0.7437, 0.2201, 0.4343], ["Ga", 0.5185, 0.5177, 0.4268], ["Ga", 0.7308, 0.7384, 0.424], ["As", 0.1094, 0.376, 0.3894], ["As", 0.376, 0.1208, 0.3898], ["As", 0.1217, 0.8696, 0.3951], ["As", 0.3746, 0.6219, 0.385], ["As", 0.6305, 0.3661, 0.3912], ["As", 0.8781, 0.1192, 0.3878], ["As", 0.6152, 0.8753, 0.3842], ["As", 0.874, 0.6304, 0.3844], ["Ga", 0.9959, 0.2481, 0.344], ["Ga", 0.2465, 0.9921, 0.3468], ["Ga", 0.0038, 0.7557, 0.3444], ["Ga", 0.2443, 0.4936, 0.3447], ["Ga", 0.4999, 0.2495, 0.3452], ["Ga", 0.7501, 0.9998, 0.344], ["Ga", 0.4955, 0.7476, 0.3421], ["Ga", 0.7501, 0.4957, 0.3446], ["As", 0.125, 0.125, 0.3009], ["As", 0.375, 0.375, 0.3009], ["As", 0.125, 0.625, 0.3009], ["As", 0.375, 0.875, 0.3009], ["As", 0.625, 0.125, 0.3009], ["As", 0.875, 0.375, 0.3009], ["As", 0.625, 0.625, 0.3009], ["As", 0.875, 0.875, 0.3009], ["Ga", 0.0, 0.0, 0.2579], ["Ga", 0.25, 0.25, 0.2579], ["Ga", 0.0, 0.5, 0.2579], ["Ga", 0.25, 0.75, 0.2579], ["Ga", 0.5, 0.0, 0.2579], ["Ga", 0.75, 0.25, 0.2579], ["Ga", 0.5, 0.5, 0.2579], ["Ga", 0.75, 0.75, 0.2579], ["As", 0.125, 0.375, 0.2149], ["As", 0.375, 0.125, 0.2149], ["As", 0.125, 0.875, 0.2149], ["As", 0.375, 0.625, 0.2149], ["As", 0.625, 0.375, 0.2149], ["As", 0.875, 0.125, 0.2149], ["As", 0.625, 0.875, 0.2149], ["As", 0.875, 0.625, 0.2149], ["Ga", 0.0, 0.25, 0.172], ["Ga", 0.25, 0.0, 0.172], ["Ga", 0.0, 0.75, 0.172], ["Ga", 0.25, 0.5, 0.172], ["Ga", 0.5, 0.25, 0.172], ["Ga", 0.75, 0.0, 0.172], ["Ga", 0.5, 0.75, 0.172], ["Ga", 0.75, 0.5, 0.172], ["As", 0.125, 0.125, 0.129], ["As", 0.375, 0.375, 0.129], ["As", 0.125, 0.625, 0.129], ["As", 0.375, 0.875, 0.129], ["As", 0.625, 0.125, 0.129], ["As", 0.875, 0.375, 0.129], ["As", 0.625, 0.625, 0.129], ["As", 0.875, 0.875, 0.129], ["Ga", 0.9957, 0.009, 0.0855], ["Ga", 0.2458, 0.2523, 0.0838], ["Ga", 0.9995, 0.5006, 0.0846], ["Ga", 0.2451, 0.7566, 0.0862], ["Ga", 0.5026, 0.0016, 0.0855], ["Ga", 0.75, 0.2489, 0.0837], ["Ga", 0.503, 0.4992, 0.0865], ["Ga", 0.7542, 0.7458, 0.0842], ["As", 0.1077, 0.3683, 0.0388], ["As", 0.3891, 0.1384, 0.0433], ["As", 0.1264, 0.893, 0.0437], ["As", 0.3805, 0.6353, 0.0475], ["As", 0.6299, 0.3816, 0.0416], ["As", 0.8777, 0.1291, 0.0368], ["As", 0.6261, 0.8718, 0.0416], ["As", 0.8916, 0.6362, 0.0391], ["Ga", 0.965, 0.2696, 0.984], ["Ga", 0.2824, 0.9956, 0.0041], ["Ga", 0.9963, 0.7977, 0.9951], ["Ga", 0.2475, 0.5087, 0.0117], ["Ga", 0.4769, 0.2934, 0.9977], ["Ga", 0.7633, 0.9812, 0.9992], ["Ga", 0.4861, 0.7651, 0.9985], ["Ga", 0.7733, 0.4931, 0.0009], ["O", 0.6934, 0.7785, 0.694], ["O", 0.4984, 0.1779, 0.7021], ["Mg", 0.0076, 0.1487, 0.8738], ["O", 0.2223, 0.9309, 0.7149], ["Mg", 0.8012, 0.2919, 0.7637], ["O", 0.0258, 0.5761, 0.7939], ["O", 0.407, 0.2985, 0.8404], ["O", 0.9064, 0.3626, 0.8693], ["O", 0.3261, 0.7489, 0.4815], ["O", 0.9506, 0.6929, 0.6394], ["O", 0.4289, 0.6247, 0.6367], ["O", 0.0322, 0.2779, 0.5221], ["Mg", 0.9256, 0.9176, 0.8276], ["Mg", 0.9584, 0.2845, 0.6982], ["Mg", 0.0062, 0.1708, 0.7834], ["O", 0.0031, 0.2443, 0.6393], ["O", 0.714, 0.8136, 0.8983], ["O", 0.4879, 0.9341, 0.484], ["Mg", 0.1792, 0.1835, 0.5122], ["O", 0.1237, 0.1174, 0.4544], ["Mg", 0.2976, 0.436, 0.8574], ["Mg", 0.3412, 0.486, 0.6166], ["O", 0.0597, 0.4308, 0.6908], ["Mg", 0.9528, 0.6328, 0.8551], ["Mg", 0.8367, 0.6139, 0.5985], ["O", 0.7117, 0.9612, 0.5382], ["O", 0.852, 0.4661, 0.6311], ["O", 0.6894, 0.3857, 0.7959], ["Mg", 0.207, 0.6888, 0.524], ["O", 0.4274, 0.674, 0.7255], ["O", 0.9352, 0.9402, 0.5747], ["Mg", 0.388, 0.3061, 0.7252], ["Mg", 0.7372, 0.9383, 0.6777], ["O", 0.799, 0.2614, 0.4843], ["O", 0.2803, 0.2838, 0.4728], ["Mg", 0.3202, 0.9723, 0.9051], ["Mg", 0.6877, 0.283, 0.5322], ["O", 0.8627, 0.3881, 0.9688], ["Mg", 0.0634, 0.3806, 0.8996], ["O", 0.2315, 0.3378, 0.9051], ["Mg", 0.686, 0.5341, 0.8278], ["O", 0.2173, 0.5781, 0.9594], ["Mg", 0.4575, 0.0763, 0.7518], ["O", 0.966, 0.34, 0.7648], ["Mg", 0.241, 0.108, 0.5903], ["Mg", 0.0249, 0.527, 0.6402], ["Mg", 0.5873, 0.1328, 0.9257], ["O", 0.5523, 0.6564, 0.5292], ["O", 0.7108, 0.5735, 0.9576], ["Mg", 0.9021, 0.3276, 0.5998], ["Mg", 0.1647, 0.3316, 0.6549], ["O", 0.9568, 0.806, 0.7403], ["O", 0.4391, 0.4579, 0.472], ["O", 0.9108, 0.9501, 0.6678], ["O", 0.2468, 0.5209, 0.527], ["O", 0.0887, 0.7873, 0.9486], ["O", 0.8119, 0.206, 0.5663], ["Mg", 0.4259, 0.5874, 0.7779], ["O", 0.6725, 0.0413, 0.6361], ["Mg", 0.1183, 0.8597, 0.7562], ["O", 0.1326, 0.9713, 0.6188], ["O", 0.3187, 0.5803, 0.8237], ["Mg", 0.9814, 0.859, 0.6252], ["O", 0.3471, 0.0302, 0.8256], ["Mg", 0.9994, 0.4939, 0.7406], ["O", 0.7097, 0.0477, 0.9529], ["Mg", 0.8838, 0.6791, 0.7751], ["Mg", 0.599, 0.6697, 0.6582], ["O", 0.2858, 0.7992, 0.8961], ["Mg", 0.1861, 0.9509, 0.8292], ["O", 0.778, 0.3011, 0.7048], ["O", 0.5666, 0.1392, 0.7918], ["O", 0.4186, 0.1313, 0.6051], ["O", 0.1107, 0.529, 0.8699], ["Mg", 0.1187, 0.9025, 0.5601], ["Mg", 0.7427, 0.9719, 0.479], ["O", 0.6134, 0.5209, 0.689], ["O", 0.1717, 0.462, 0.6151], ["Mg", 0.553, 0.0285, 0.5326], ["O", 0.7669, 0.8984, 0.8057], ["Mg", 0.0893, 0.632, 0.9197], ["O", 0.4616, 0.4347, 0.5744], ["O", 0.0516, 0.9962, 0.7918], ["O", 0.0536, 0.7685, 0.5234], ["Mg", 0.6499, 0.7868, 0.5608], ["O", 0.5287, 0.2077, 0.5239], ["Mg", 0.0306, 0.0827, 0.6549], ["Mg", 0.498, 0.1089, 0.8472], ["O", 0.4951, 0.8952, 0.5702], ["Mg", 0.57, 0.5707, 0.9243], ["Mg", 0.773, 0.463, 0.6816], ["Mg", 0.3193, 0.4447, 0.938], ["O", 0.6151, 0.6356, 0.4485], ["O", 0.2386, 0.811, 0.7963], ["O", 0.0403, 0.788, 0.8515], ["Mg", 0.6343, 0.4959, 0.7473], ["Mg", 0.7154, 0.0487, 0.7844], ["Mg", 0.253, 0.4583, 0.4724], ["Mg", 0.5878, 0.7627, 0.7435], ["O", 0.3598, 0.4033, 0.9922], ["O", 0.4229, 0.5114, 0.8977], ["O", 0.8581, 0.8609, 0.9708], ["Mg", 0.9176, 0.9819, 0.728], ["O", 0.2273, 0.0244, 0.5366], ["O", 0.6002, 0.629, 0.7842], ["Mg", 0.4504, 0.2842, 0.4783], ["O", 0.8368, 0.1671, 0.8045], ["Mg", 0.6068, 0.5327, 0.5755], ["Mg", 0.529, 0.3088, 0.7968], ["O", 0.3055, 0.1869, 0.7573], ["O", 0.231, 0.1492, 0.6648], ["Mg", 0.7978, 0.7124, 0.9371], ["O", 0.5018, 0.7212, 0.9447], ["Mg", 0.9647, 0.6232, 0.5261], ["O", 0.2668, 0.7891, 0.5666], ["Mg", 0.7633, 0.2757, 0.8459], ["Mg", 0.1382, 0.4043, 0.5592], ["Mg", 0.0162, 0.4029, 0.8192], ["O", 0.0218, 0.1277, 0.7196], ["Mg", 0.7898, 0.0405, 0.5875], ["O", 0.6266, 0.2101, 0.8734], ["O", 0.6705, 0.6679, 0.606], ["Mg", 0.5442, 0.8483, 0.9035], ["O", 0.4887, 0.0113, 0.8994], ["Mg", 0.4194, 0.2667, 0.5672], ["Mg", 0.6712, 0.1652, 0.6909], ["O", 0.1042, 0.2455, 0.8303], ["O", 0.355, 0.857, 0.9882], ["O", 0.8058, 0.6527, 0.8278], ["Mg", 0.8699, 0.7243, 0.6935], ["O", 0.7157, 0.4529, 0.5356], ["Mg", 0.1645, 0.6662, 0.8213], ["Mg", 0.8916, 0.852, 0.525], ["Mg", 0.4389, 0.5311, 0.6906], ["O", 0.4676, 0.4267, 0.7551], ["O", 0.0307, 0.2304, 0.9339], ["Mg", 0.0678, 0.8946, 0.9], ["Mg", 0.1934, 0.1038, 0.7235], ["Mg", 0.5057, 0.7521, 0.4811], ["O", 0.9144, 0.005, 0.4843], ["Mg", 0.7219, 0.6042, 0.5025], ["O", 0.3529, 0.378, 0.6701], ["Mg", 0.9124, 0.1558, 0.5177], ["Mg", 0.4211, 0.5338, 0.527], ["O", 0.5118, 0.2775, 0.9444], ["Mg", 0.8136, 0.4638, 0.9136], ["Mg", 0.2705, 0.7502, 0.9524], ["O", 0.7494, 0.0432, 0.7255], ["O", 0.9184, 0.6083, 0.9137], ["Mg", 0.3852, 0.6743, 0.8695], ["O", 0.8461, 0.5728, 0.7263], ["O", 0.4042, 0.8881, 0.6541], ["O", 0.1624, 0.0395, 0.8826], ["O", 0.9078, 0.5333, 0.4778], ["Mg", 0.7991, 0.9539, 0.915], ["Mg", 0.3893, 0.7738, 0.6075], ["O", 0.508, 0.7829, 0.8482], ["O", 0.9729, 0.4844, 0.5613], ["Mg", 0.6875, 0.7809, 0.8377], ["O", 0.4813, 0.9022, 0.7539], ["O", 0.6592, 0.4718, 0.8826], ["Mg", 0.3951, 0.2084, 0.6562], ["Mg", 0.5108, 0.9923, 0.6214], ["Mg", 0.4051, 0.8706, 0.8073], ["Mg", 0.897, 0.3952, 0.5139], ["Mg", 0.5269, 0.3499, 0.8881], ["Mg", 0.1965, 0.1792, 0.9248], ["O", 0.8161, 0.6989, 0.5438], ["O", 0.7624, 0.8033, 0.4728], ["O", 0.6445, 0.094, 0.4508], ["O", 0.2481, 0.2619, 0.5631], ["Mg", 0.3721, 0.8329, 0.7131], ["O", 0.1508, 0.5908, 0.45], ["Mg", 0.2546, 0.9678, 0.6588], ["O", 0.2661, 0.0578, 0.9548], ["Mg", 0.3468, 0.8969, 0.5281], ["Mg", 0.2743, 0.1934, 0.8173], ["O", 0.9278, 0.9972, 0.882]]}, "definitions": "The barrier for holes is the channel's valence edge less the insulator's, and that for electrons is the insulator's conduction edge less the channel's. By our own rule, the glass's valence edge passes over one filled level for every 20 anions, which in oxides usually puts it 0.2 to 0.7 eV under the highest, and with nitrogen can put it further. Its conduction edge passes over up to as many empty levels that are spread over fewer than ten atoms.", "run_times": ["r²SCAN and HSE06 on the channel's crystal in our DFT code (8 atoms): 46 s on 16 vCPUs (Intel Xeon).", "melt, quench and vibrations of the glass with PET-MAD, 6 runs (132 atoms): 2,167 to 2,276 s each on 4 vCPUs (AMD EPYC).", "r²SCAN relaxation of the glass in our DFT code, 6 runs (132 atoms): 111 to 925 s each on 16 vCPUs (AMD EPYC, Intel Xeon).", "levels of the glass in our DFT code, once with HSE06 and twice with dielectric-dependent PBE0, 6 runs (132 atoms): 323 to 548 s each on 16 vCPUs (AMD EPYC).", "melt and quench of the insulator on the channel with PET-MAD, 10 runs (266 atoms): 1,329 to 1,703 s each on 16 vCPUs (AMD EPYC).", "r²SCAN relaxation of the stack in our DFT code, 10 runs (266 atoms): 196 to 544 s each on 16 vCPUs (AMD EPYC, Intel Xeon)."]}